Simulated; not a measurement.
{"formula": "GeSe2", "space_group": "I-42d", "property": "a dopant's or impurity's charge states, levels and formation energy", "of": {"defect": "Ti on Ge's site"}, "series": ["Guests on Ge's site in GeSe2 (I-42d)", "Ti on Ge's site in different crystals"], "results": {"r²SCAN+rVV10": {"method": {"name": "r²SCAN+rVV10 supercell at one k-point, searched from several starting structures in PBEsol, corrected for its size, and set against HSE06's band edges, with the energies of the states that are stable or nearly so from a larger supercell of 96 atoms", "program": "VASP 6.6.1 for the supercells and the alignment of the band edges, and our DFT code for the host's permittivities, gap in HSE06 and competing phases, with our own scripts for the search, the relaxations and the size correction", "known_error": "As it's run here, against 45 measured levels of 3d metals on a site (19 in Si or Ge), this method was 0.21 eV off on average, or 17% of the gap (101% at worst), and mostly too high, where guessing mid-gap is 24% off. Any that it didn't find in the gap (8) count as at its edge. That missed our pass mark, since it often mistook the change from one guest to another. As it's run here, 30 levels of 3d metals were 0.19 eV from measured ones on average, or 22% of their mean depth, and mostly too high. Any that it didn't find in the gap (1) count as at its edge. The tests of the method as it's run here weren't blind: the calculation, and our rules for which values count, were refined after results on those cases had been seen, though nothing was fitted to them. With earlier builds and no larger supercell, a blind test passed our mark on 28 levels of Ti to Cu, nearly all in tetrahedral semiconductors, whose depths were 0.18 eV from measured ones on average (21% of the mean depth), though both in gaps of over 3.5 eV were 0.8 eV too high. Formation energies were checked only for 8 interstitial 3d metals in Si, and were 0.43 eV (16%) from measured ones on average, and mostly too low.", "formation_energies": "They are VASP's, all lowered by 0.03 eV, which is our DFT code's difference from it on single points at a charge of 0, each with its own elements. That is because VASP's PAW files here are lighter."}, "values": {"host_band_gap_in_HSE06_eV": 2.38, "stable_charges": [0, -1, -2], "further_charges_may_be_stable": true, "transition_levels": [{"charges": "0/-1", "above_valence_band_eV": 1.67, "below_conduction_band_eV": 0.71}, {"charges": "-1/-2", "above_valence_band_eV": 1.87, "below_conduction_band_eV": 0.5}], "formation_energy_with_fermi_level_at_valence_band_top_eV": {"+2": 1.79, "0": 1.03, "-1": 2.7, "-2": 4.58}, "formation_energy_with_fermi_level_in_mid_gap_eV": 1.03, "growth_for_these_energies": {"favours_the_defect": "most", "chemical_potentials_from_elements_at_0_K_eV": {"Ti": -3.93, "Ge": -0.9}, "in_equilibrium_with": ["solid TiSe₂ from the Materials Project"]}, "unpaired_electrons": {"0": 0, "-1": 1, "-2": 0}, "capture_of_a_carrier": {"charge_before": -1, "captures": "hole", "zero_phonon_line_eV": 1.67, "relaxation_energy_eV": 0.14, "mean_phonon_energy_meV": null, "huang_rhys_factor": null, "classical_barrier_to_nonradiative_capture_eV": null, "emission_peak_if_radiative_eV": 1.53, "emission_width_at_300_K_eV": 0.2}}, "bader_charges": {"method": "Bader's partition of r²SCAN+rVV10's density in our DFT code, on VASP's structures and spins, in units of e. They are usually much smaller than formal charges.", "by_the_cell's_charge": {"0": {"guest": 1.68, "atom_that_it_replaces": 1.01, "nearest_neighbours": [{"element": "Se", "count": 4, "mean_charge": -0.69, "in_the_perfect_crystal": -0.5}]}, "−1": {"guest": 1.57, "atom_that_it_replaces": 1.01, "nearest_neighbours": [{"element": "Se", "count": 4, "mean_charge": -0.73, "in_the_perfect_crystal": -0.5}]}, "−2": {"guest": 1.68, "atom_that_it_replaces": 1.01, "nearest_neighbours": [{"element": "Se", "count": 5, "mean_charge": -0.69, "in_the_perfect_crystal": -0.5}]}}}, "second_code": {"method": "Our DFT code repeated the stable states in r²SCAN+rVV10 as single points on VASP's structures and spins, with its own PAW files and its own energies of the elements. It then searched each for a lower electronic state, with the spin free and the atoms held. The structures, the band edges, any change in a larger supercell and any hydrogen-like estimate are taken from the first calculation, so those aren't checked.", "levels_above_valence_band": {"(0/−1)": {"VASP_eV": 1.67, "dft_eV": 1.65, "difference_as_percent_of_the_gap": -0.9}, "(−1/−2)": {"VASP_eV": 1.87, "dft_eV": 1.88, "difference_as_percent_of_the_gap": 0.1}}, "formation_energy_from_the_elements_in_mid_gap": {"VASP_eV": -1.97, "dft_eV": -1.99, "difference_as_percent": -1.3}, "search_by_charge": {"0": "It found no state more than 0.05 eV lower.", "−1": "It found no state more than 0.05 eV lower.", "−2": "It found no state more than 0.05 eV lower."}}, "g0w0": {"method": "Our DFT code ran G₀W₀ from r²SCAN, without spin–orbit coupling, on the host's own cell, with a k-mesh of 4×4×4, and on the defect's closed shells, with the supercell's 48 sites and one k-point. A closed shell's quasiparticle gives the level with the atoms held, and our own code corrects that for the cell's size, taking its charge as a point. VASP's energy of the relaxation that follows is added where an electron leaves, and subtracted where one arrives. A level that takes several electrons at once is the mean of its steps. These levels weren't converged in the cell's size or checked against measurements, and a d or f level can depend strongly on the functional from which G₀W₀ starts.", "host's_gap_eV": 2.7, "levels": {"(0/−1)": {"r²SCAN+rVV10's_level_as_percent_of_HSE06's_gap": 70, "G₀W₀'s_level_above_its_valence_band_eV": 1.92, "as_percent_of_its_gap": 71, "steps": [{"from_charge": 0, "to_charge": -1, "G₀W₀'s_level_with_the_atoms_held_eV": 2.08, "r²SCAN+rVV10's_relaxation_energy_eV": 0.15, "change_in_a_larger_supercell_eV": -0.01}]}}}}, "HSE06": {"method": {"name": "HSE06 supercell at one k-point, with the atoms relaxed from where r²SCAN+rVV10 left them after a search in PBEsol, and also from where the other hybrid did, and corrected for its size, with r²SCAN+rVV10's changes of energy in a larger supercell of 96 atoms", "program": "Our DFT code, after the semilocal runs in VASP 6.6.1, with our own scripts for the search, the relaxations and the size correction", "known_error": "As it's run here, against 45 measured levels of 3d metals on a site (19 in Si or Ge), this method was 0.18 eV off on average, or 16% of the gap (101% at worst), where guessing mid-gap is 24% off. Any that it didn't find in the gap (7) count as at its edge. That missed our pass mark, since it often mistook the change from one guest to another. As it's run here, 30 levels of 3d metals were 0.18 eV from measured ones on average, or 21% of their mean depth. Any that it didn't find in the gap (5) count as at its edge. The tests of the method as it's run here weren't blind: the calculation, and our rules for which values count, were refined after results on those cases had been seen, though nothing was fitted to them."}, "values": {"host_band_gap_eV": 2.45, "stable_charges": [0, -1, -2], "further_charges_may_be_stable": true, "transition_levels": [{"charges": "0/-1", "above_valence_band_eV": 1.51, "below_conduction_band_eV": 0.93}, {"charges": "-1/-2", "above_valence_band_eV": 2.18, "below_conduction_band_eV": 0.27}], "capture_of_a_carrier": {"charge_before": -1, "captures": "hole", "zero_phonon_line_eV": 1.51, "relaxation_energy_eV": 0.22, "mean_phonon_energy_meV": 30, "huang_rhys_factor": 7.3, "classical_barrier_to_nonradiative_capture_eV": 1.94, "emission_peak_if_radiative_eV": 1.3, "emission_width_at_300_K_eV": 0.26}}}, "DD-RSH-CAM": {"method": {"name": "DD-RSH-CAM supercell at one k-point, with the atoms relaxed from where r²SCAN+rVV10 left them after a search in PBEsol, and corrected for its size, with r²SCAN+rVV10's changes of energy in a larger supercell of 96 atoms", "program": "Our DFT code, after the semilocal runs in VASP 6.6.1, with our own scripts for the search, the relaxations and the size correction", "known_error": "As it's run here, against 42 measured levels of 3d metals on a site (19 in Si or Ge), this method was 0.23 eV off on average, or 19% of the gap (89% at worst), where guessing mid-gap is 24% off. Any that it didn't find in the gap (7) count as at its edge. That missed our pass mark, since it often mistook the change from one guest to another. It gave no value for 3 more. As it's run here, 27 levels of 3d metals were 0.44 eV from measured ones on average, or 51% of their mean depth. We count that as a miss. Any that it didn't find in the gap (7) count as at its edge. It gave no value for 3 more, which may be the harder ones. The tests of the method as it's run here weren't blind: the calculation, and our rules for which values count, were refined after results on those cases had been seen, though nothing was fitted to them."}, "values": {"host_band_gap_eV": 2.85, "stable_charges": [0, -1, -2], "further_charges_may_be_stable": true, "transition_levels": [{"charges": "0/-1", "above_valence_band_eV": 1.47, "below_conduction_band_eV": 1.38}, {"charges": "-1/-2", "above_valence_band_eV": 2.71, "below_conduction_band_eV": 0.14}], "capture_of_a_carrier": {"charge_before": -1, "captures": "hole", "zero_phonon_line_eV": 1.47, "relaxation_energy_eV": 0.32, "mean_phonon_energy_meV": 29, "huang_rhys_factor": 10.9, "classical_barrier_to_nonradiative_capture_eV": 1.04, "emission_peak_if_radiative_eV": 1.15, "emission_width_at_300_K_eV": 0.32}}}}, "agreement": "The functionals r²SCAN+rVV10, HSE06 and DD-RSH-CAM agree that this defect can turn negative (an acceptor level), and that it is stable at a charge of 0, −1 and −2. A level counts here however deep it is, and needn't dope the crystal. Further charges may be stable in each. Of the levels that can be compared, (0/−1) differs most: r²SCAN+rVV10, HSE06 and DD-RSH-CAM put it 70%, 62% and 52% of the way up their gaps, and differ by 18% of the gap. These results aren't independent: the hybrids start from r²SCAN+rVV10's structures and spins, or from each other's, and try no other charge, and r²SCAN+rVV10 takes HSE06's band edges.", "formation_energy_from_the_elements_in_mid_gap": {"about": "The guest comes from its element at 0 K, and any atom that it replaces returns to its own, so no compound limits their chemical potentials. The Fermi level is in the middle of HSE06's gap, and each method has its own lowest charge there. The elements have r²SCAN's structures and magnetic orders in each method, but for weak moments and moves worth under 0.05 eV, and any change that r²SCAN found in a larger supercell is added in each. Unless it's noted otherwise, the r²SCAN and rev-vdW-DF2 values are VASP's, shifted by our DFT code's difference from it on single points in r²SCAN. The HSE06 value comes from the same code and supercells as its levels, with no dispersion forces. The rev-vdW-DF2 value comes from single points in VASP on r²SCAN's structures and spins, at each charge within 0.5 eV of the lowest in r²SCAN. HSE06's and rev-vdW-DF2's formation energies haven't been checked against measurements. HSE06's value rests on elemental Ti, and a hybrid is poorly suited to a metal with partly filled d bands.", "r²SCAN+rVV10": {"program": "VASP, shifted towards our DFT code", "charge": 0, "energy_eV": -1.99}, "HSE06": {"program": "our DFT code", "charge": 0, "energy_eV": -1.89, "by_charge_with_fermi_level_at_valence_band_top_eV": {"0": -1.89, "−1": -0.38, "−2": 1.8}}, "rev-vdW-DF2": {"program": "VASP, shifted towards our DFT code", "charge": 0, "energy_eV": -1.76}, "agreement": {"on_the_sign": "they agree", "spread_eV": 0.23, "spread_as_percent_of_the_mean_size": 12}}, "explaining_quantities": {"about": "These are for the first supercell, and the charges that came out stable, except those whose energy is only an estimate. Each functional relaxes from the last one's structure, and stops once it's predicted to gain under 8 meV more (16 in r²SCAN, after its first step), so distances may be a few hundredths of an Å off its own minimum, or still the last one's. One k-point can split bonds that should be equal, by as much as 6% for a soft centre in a narrow gap, and so a splitting of that size doesn't show a real distortion. A guest's move off its site may be false too. Orbitals are Kohn–Sham ones at the supercell's one k-point, which misses the band edges, and count from that functional's own valence-band top with no correction for the cell's charge, so they aren't transition levels. The nearest atoms needn't all be bonded.", "host_band_edges_on_r²SCAN+rVV10's_structure_with_the_mean_potentials_aligned": {"r²SCAN+rVV10": {"valence_band_top_eV": 0.0, "conduction_band_bottom_eV": 1.8}, "HSE06": {"valence_band_top_eV": -0.28, "conduction_band_bottom_eV": 2.09}}, "host_static_permittivity_in_r²SCAN_principal_values": [9.4, 9.4, 10.5], "r²SCAN+rVV10": {"moments_and_shares": "within VASP's atomic spheres", "nearest_atoms_of_the_replaced_atom_Å": {"Se": [2.37, 2.37, 2.37, 2.37]}, "by_charge": {"0": {"nearest_atoms_Å": {"Se": [2.4, 2.41, 2.41, 2.41]}, "guest_off_its_site_Å": 0.02, "largest_move_of_a_host_atom_Å": 0.09, "the_cell's_moment_μB": 0, "highest_filled_orbital": {"eV": -0.17, "percent_on_the_guest": 1}, "lowest_empty_orbital": {"eV": 1.34, "percent_on_the_guest": 63}}, "-1": {"nearest_atoms_Å": {"Se": [2.42, 2.43, 2.43, 2.43]}, "guest_off_its_site_Å": 0.01, "largest_move_of_a_host_atom_Å": 0.1, "the_cell's_moment_μB": 1, "moment_on_the_guest_μB": 0.7, "highest_filled_orbital": {"eV": 1.24, "percent_on_the_guest": 67}, "lowest_empty_orbital": {"eV": 2.0, "percent_on_the_guest": 15}}, "-2": {"nearest_atoms_Å": {"Se": [2.46, 2.46, 2.5, 2.5, 2.57]}, "guest_off_its_site_Å": 0.36, "largest_move_of_a_host_atom_Å": 1.27, "the_cell's_moment_μB": 0, "highest_filled_orbital": {"eV": 0.47, "percent_on_the_guest": 6}, "lowest_empty_orbital": {"eV": 1.61, "percent_on_the_guest": 64}}}}, "HSE06": {"moments_and_shares": "Hirshfeld's and Voronoi's, in our DFT code", "nearest_atoms_of_the_replaced_atom_Å": {"Se": [2.36, 2.36, 2.36, 2.36]}, "by_charge": {"0": {"nearest_atoms_Å": {"Se": [2.38, 2.38, 2.38, 2.38]}, "guest_off_its_site_Å": 0.02, "largest_move_of_a_host_atom_Å": 0.08, "the_cell's_moment_μB": 0, "highest_filled_orbital": {"eV": -0.19, "percent_on_the_guest": 1}, "lowest_empty_orbital": {"eV": 2.0, "percent_on_the_guest": 48}}, "-1": {"nearest_atoms_Å": {"Se": [2.44, 2.44, 2.44, 2.44]}, "guest_off_its_site_Å": 0.01, "largest_move_of_a_host_atom_Å": 0.1, "the_cell's_moment_μB": 1, "moment_on_the_guest_μB": 0.85, "highest_filled_orbital": {"eV": 0.72, "percent_on_the_guest": 60}, "lowest_empty_orbital": {"eV": 2.73, "percent_on_the_guest": 7}}, "-2": {"nearest_atoms_Å": {"Se": [2.43, 2.43, 2.47, 2.48, 2.53]}, "guest_off_its_site_Å": 0.39, "largest_move_of_a_host_atom_Å": 1.29, "the_cell's_moment_μB": 0, "highest_filled_orbital": {"eV": 0.56, "percent_on_the_guest": 4}, "lowest_empty_orbital": {"eV": 2.3, "percent_on_the_guest": 45}}}}, "DD-RSH-CAM": {"moments_and_shares": "Hirshfeld's and Voronoi's, in our DFT code", "nearest_atoms_of_the_replaced_atom_Å": {"Se": [2.36, 2.36, 2.36, 2.36]}, "by_charge": {"0": {"nearest_atoms_Å": {"Se": [2.38, 2.38, 2.38, 2.38]}, "guest_off_its_site_Å": 0.02, "largest_move_of_a_host_atom_Å": 0.07, "the_cell's_moment_μB": 0, "highest_filled_orbital": {"eV": -0.19, "percent_on_the_guest": 1}, "lowest_empty_orbital": {"eV": 2.5, "percent_on_the_guest": 42}}, "-1": {"nearest_atoms_Å": {"Se": [2.46, 2.46, 2.46, 2.46]}, "guest_off_its_site_Å": 0.01, "largest_move_of_a_host_atom_Å": 0.11, "the_cell's_moment_μB": 1, "moment_on_the_guest_μB": 0.92, "highest_filled_orbital": {"eV": 0.07, "percent_on_the_guest": 29}, "lowest_empty_orbital": {"eV": 3.16, "percent_on_the_guest": 5}}, "-2": {"nearest_atoms_Å": {"Se": [2.44, 2.44, 2.47, 2.48, 2.54]}, "guest_off_its_site_Å": 0.39, "largest_move_of_a_host_atom_Å": 1.28, "the_cell's_moment_μB": 0, "highest_filled_orbital": {"eV": 0.63, "percent_on_the_guest": 4}, "lowest_empty_orbital": {"eV": 2.78, "percent_on_the_guest": 40}}}}}, "structure": {"host": {"relaxed_in": "r²SCAN+rVV10", "relaxed_by": "our DFT code", "cell": {"a": 5.793, "c": 9.642}, "sites": [["Ge", "4a", 0, 0, 0], ["Se", "8d", 0.2477, 0.25, 0.125]], "starting_structure": "a calculated one from the Materials Project"}, "defect_in_r²SCAN+rVV10": {"supercell_vectors_Å": [[-11.586, 0.0, 0.0], [0.0, -11.586, 0.0], [-5.793, -5.793, 9.642]], "the_16_nearest_atoms_from_the_guest_by_charge_Å": {"0": [["Se", 1.53, -1.44, -1.18], ["Se", -1.49, 1.47, -1.19], ["Se", -1.47, -1.5, 1.18], ["Se", 1.45, 1.52, 1.18], ["Ge", -0.03, -2.92, 2.41], ["Ge", -2.93, 0.05, -2.42], ["Ge", 2.93, 0.01, -2.42], ["Ge", 0.01, 2.93, 2.42], ["Se", 1.43, -1.46, 3.57], ["Se", -1.47, -1.41, -3.59], ["Se", 1.45, 1.45, -3.6], ["Se", -1.44, 1.48, 3.6], ["Se", -4.35, -1.41, -1.21], ["Se", 1.43, -4.35, 1.2], ["Se", 4.34, -1.43, 1.21], ["Se", -1.45, -4.35, -1.23]], "-1": [["Se", 1.48, 1.51, 1.19], ["Se", 1.51, -1.47, -1.22], ["Se", -1.5, 1.49, -1.19], ["Se", -1.49, -1.51, 1.19], ["Ge", -0.07, -2.94, 2.38], ["Ge", -2.93, 0.08, -2.4], ["Ge", 0.06, 2.94, 2.4], ["Ge", 2.96, -0.06, -2.4], ["Se", 1.42, -1.48, 3.54], ["Se", -1.48, -1.41, -3.57], ["Se", 1.49, 1.43, -3.56], ["Se", -1.42, 1.49, 3.57], ["Se", 1.42, -4.36, 1.2], ["Se", -4.34, 1.44, 1.25], ["Se", 1.43, 4.35, -1.25], ["Se", 4.35, -1.43, 1.22]], "-2": [["Se", -1.41, 1.33, -1.52], ["Se", 1.8, 1.64, 0.37], ["Se", 1.53, -1.47, -1.32], ["Se", -1.4, -1.98, 0.65], ["Se", -0.83, 0.67, 2.34], ["Ge", 0.33, 2.64, 1.9], ["Ge", 0.01, -3.15, 2.09], ["Ge", -2.81, -0.13, -2.69], ["Se", 1.48, -1.65, 3.23], ["Ge", 3.02, -0.18, -2.61], ["Se", 1.59, 1.34, -3.8], ["Se", -1.39, -1.61, -3.87], ["Se", -1.28, 4.15, 0.94], ["Se", -4.26, 1.35, 1.0], ["Se", -4.25, -1.56, -1.47], ["Se", 1.54, 4.27, -1.62]]}}}, "notes": {"on all the methods": ["Charges from +2 to −2 were calculated, in a supercell of 48 atoms whose images lie 11.6 Å apart. There, at one mean-value k-point, away from Γ, VASP relaxed 40 defect structures with PBEsol, and then, with r²SCAN+rVV10, the best at each charge that the defect held. A relaxation stops, often at its first step in the second functional, once it is predicted to gain under 4 meV more in the first or 8 meV in the second (16 after its first step), and that gain is counted. One that runs out of steps may have up to 50 meV left. The size correction (after Kumagai and Oba) uses a static permittivity of 9.4 to 10.5 by axis. Of the structures in PBEsol, 20 began from random distortions, at charges of 0, −1 and −2. Where PBEsol left other forms near the best there, the lowest few were relaxed in r²SCAN+rVV10 too. Last, two in PBEsol began from the best structure of a nearby charge. That stage, with its finds carried to nearby charges, lowered the first supercell's own state by 0.61 eV at −2.", "An electron that might trap itself beside it wasn't sought.", "Only the nearest neighbours are listed, so longer bonds may be left out.", "Every value leaves out spin–orbit coupling, which in r²SCAN+rVV10 narrows the host's gap by 0.06 eV (4%).", "The host was relaxed with its symmetry kept. On a coarser k-mesh that both codes took, VASP's gap with the supercell's PAW files differs from our DFT code's in HSE06 by +0.000 eV (+0.0%), and in DD-RSH-CAM by −0.019 eV (−0.7%).", "DD-RSH-CAM's share of exact exchange comes from the electronic permittivity in r²SCAN, and wasn't made self-consistent. Fitted to the screening in the random-phase approximation on r²SCAN's bands, its inverse range is 1.19 Å⁻¹.", "The search can still miss a lower structure. In 91 settled defects of a random sample, twelve further random starting structures at each charge that they held lowered the least energy at some Fermi level by over 0.1 eV in 11, in r²SCAN's first supercell. The median of those falls was 0.4 eV (17% of the gap), and the largest 1.9 eV. Counting unstable charges too, 27 of 424 states fell by over 0.1 eV. This record's values include no such further random structures.", "To scale any error here, 0.1 eV is 4.2% of this crystal's gap in HSE06. The tests and other runs of ours that the methods' notes cite mostly used earlier builds of the programs."], "on r²SCAN+rVV10": ["Aligned by the mean electrostatic potential, HSE06's valence-band top lies 0.28 eV below r²SCAN+rVV10's, and its conduction-band bottom 0.29 eV above r²SCAN+rVV10's, whose gap is 1.80 eV with the supercell's settings. Unless it is said below, a deep level stays put while those edges move, so its depth changes by that edge's shift.", "With r²SCAN+rVV10, VASP also relaxed the states that are stable or nearly so in a larger supercell, of 96 atoms whose images lie 15.1 Å apart, and corrected them likewise. That changed their energies by −0.01 eV at 0, −0.03 eV at −1 and −0.11 eV at −2. The results include those changes, while the structures and the relaxation that follows a capture are the first cell's. Any other charge takes the change of the nearest one that was repeated. Counting from the valence-band top, the first cell alone gave (0/−1) at 1.68 eV; (−1/−2) at 1.95 eV.", "No positive state was found to be stable in the gap (though the crossing (+2/0) lies only 0.38 eV inside the valence band).", "At a charge of 0, it has 4 Se at 2.41 Å, where Ge had 4 Se at 2.37 Å. At a charge of −1, with one unpaired electron and 71% of the atoms' spin on one Ti, it has 4 Se at 2.43 Å, where Ge had 4 Se at 2.37 Å. At a charge of −2, it has 5 Se at 2.46 to 2.57 Å, where Ge had 4 Se at 2.37 Å, and lies 0.4 Å off the site, and one Se atom has moved 1.3 Å towards the defect's site.", "At a charge of +2 it or the atoms near it can rearrange, but the best such structure that was found misses being stable by 0.76 eV where it comes nearest: it has 4 Se at 2.38 to 2.76 Å, where Ge had 4 Se at 2.37 Å (of which 1 Se is now 2.96 Å away), and lies 1.7 Å off the site, and one Se atom has moved 1.2 Å towards the defect's site, and two Se have formed a bond of 2.41 Å.", "At a charge of −1 the defect can capture a hole from the valence-band top, which frees 1.67 eV. The atoms then move, by 1.9 amu^½ Å in mass-weighted distance, and give 0.14 eV to phonons, so the emission peaks at 1.53 eV. Of that relaxation, 0.07 eV is the correction for the cell's size, mostly for the ions' polarisation beyond it. The motion and its forces are only those within the cell. They relax too little within the cell for the phonons' energy to be told from noise, but by a classical estimate the band is 0.20 eV wide at half its height at 300 K. As it came, that energy is 27 meV, for a Huang–Rhys factor of 5.3, which is only for information. The two states' parabolas cross 4.0 eV up, which is the classical barrier to capture without light. Any error in HSE06's gap passes into these energies. This isn't the light of a transition within Ti's own d or f shells, which wasn't calculated. With so little relaxation the barrier can't be told from noise either. In our tests of an earlier version of this method in GaN, emission peaks were 0.15 to 0.9 eV too low, or 4 to 26% of its gap.", "Where Ti has a partly filled d or f shell, its levels are less sure, since r²SCAN misplaces such a shell. The search stops at a charge of −2, though the defect may have room for more electrons. So a level may be missing, and the formation energy too high where the Fermi level is high.", "With the Fermi level less than 0.09 eV below the conduction-band bottom its energy is below zero, so it would form until it had pushed the Fermi level back.", "The charge −1 is stable by only 0.10 eV, which is within this method's error, so it may not be stable at all.", "The chemical potentials rest on energies at 0 K in r²SCAN+rVV10, by our DFT code, of the elements, the host and any competing phases, each relaxed within its symmetry and searched for lower magnetic states in small cells. Those phases were picked from lists of known and predicted crystals by earlier calculations and learned potentials' estimates, so one may have been missed. Unmeasured cells that seem to be only the host with a little of the guest weren't counted.", "The formation energy depends only on the difference between the two chemical potentials, and other pairs may give the same."], "on HSE06": ["Our DFT code then relaxed the perfect cell and five of the defect's structures in HSE06, on the same lattice but without dispersion forces. The perfect cell's atoms moved by up to 0.02 Å, which gained 0.05 eV, and the defect's structures were given the same moves beforehand. The valence-band top and the gap of 2.44 eV are HSE06's by our DFT code for the crystal's own cell, whose atoms were relaxed likewise, but on a k-mesh and with its symmetry kept. That widened the gap by 0.07 eV.", "At each structure's end our DFT code searched for a lower electronic state, with the net spin free. The atoms were held in that search, so it can miss a state that is lower only once they have moved. For the states that count it found none more than 0.03 eV lower.", "At a charge of +2 the defect was also relaxed from the structure and spin that it has in DD-RSH-CAM, which gave the state that counts, whose gain on relaxing is from there.", "With r²SCAN+rVV10, VASP also relaxed the states that are stable or nearly so in a larger supercell, of 96 atoms whose images lie 15.1 Å apart, and corrected them likewise. That changed their energies by −0.01 eV at 0, −0.03 eV at −1 and −0.11 eV at −2. HSE06 wasn't run in that cell, and its energies at those charges are given the same changes. Any other charge takes the change of the nearest one that was repeated.", "As the Fermi level rises through the gap, the defect's charge goes from 0 to −1, then −2. (0/−1) lies 1.51 eV above the valence-band top and 0.93 eV below the conduction-band bottom. (−1/−2) lies 2.18 eV above the valence-band top and 0.27 eV below the conduction-band bottom. No positive state was found to be stable in the gap (though the crossing (+2/0) lies only 0.21 eV inside the valence band).", "Counting from the valence-band top, the study from r²SCAN+rVV10's energies, in HSE06's gap of 2.38 eV on r²SCAN's structure, has (0/−1) at 1.67 eV; (−1/−2) at 1.87 eV.", "At a charge of 0, it has 4 Se at 2.38 Å, where Ge had 4 Se at 2.36 Å. At a charge of −1, with one unpaired electron and 85% of the atoms' spin on one Ti, it has 4 Se at 2.44 Å, where Ge had 4 Se at 2.36 Å. At a charge of −2, it has 5 Se at 2.43 to 2.53 Å, where Ge had 4 Se at 2.36 Å, and lies 0.4 Å off the site, and one Se atom has moved 1.3 Å towards the defect's site.", "At a charge of +2 it can rearrange, but the best such structure that was found misses being stable by 0.41 eV where it comes nearest: it has 4 Se at 2.30 to 2.65 Å, where Ge had 4 Se at 2.36 Å (of which 1 Se is now 3.71 Å away), and lies 2.2 Å off the site, and 3 Se atoms have moved 0.7 to 0.9 Å off their sites, and two Se have formed a bond of 2.40 Å.", "The defect's own relaxation in HSE06 gained 0.01 eV at +2, 0.02 eV at 0, 0.03 eV at −1 and 0.02 eV at −2.", "At a charge of −1 the defect can capture a hole from the valence-band top, which frees 1.51 eV. The atoms then move, by 2.1 amu^½ Å in mass-weighted distance, and give 0.22 eV to phonons, so the emission peaks at 1.30 eV. Of that relaxation, 0.07 eV is the correction for the cell's size, mostly for the ions' polarisation beyond it. The motion and its forces are only those within the cell. By the forces that set off that motion, the phonons' mean energy is 30 meV, and so the Huang–Rhys factor is 7.3. That makes the band 0.19 eV wide at half its height in the cold, and 0.26 eV at 300 K. The two states' parabolas cross 1.9 eV up, which is the classical barrier to capture without light. Any error in HSE06's gap passes into these energies. Stiff modes rule the phonons' mean energy, so the Huang–Rhys factor is a lower bound. This isn't the light of a transition within Ti's own d or f shells, which wasn't calculated. This hybrid's light, as it's calculated here, wasn't checked against measurement.", "Where Ti has a partly filled d or f shell, its levels are less sure, since its starting structures and spins come from semilocal functionals, and a hybrid too can misplace such a shell. That near the conduction-band bottom, and at so high a charge, (−1/−2) may not lie in the gap at all, given the error of the correction for the cell's size. The search stops at a charge of −2, though the defect may have room for more electrons. So a level may be missing where the Fermi level is high.", "HSE06 often makes so wide a gap too narrow, by a few tenths of an eV or, in the widest, by over 2 eV, so levels may lie further from one edge or both than is given, and one just inside the true gap may be missed."], "on DD-RSH-CAM": ["Our DFT code then relaxed the perfect cell and four of the defect's structures in DD-RSH-CAM, on the same lattice but without dispersion forces. The perfect cell's atoms moved by up to 0.02 Å, which gained 0.07 eV, and the defect's structures were given the same moves beforehand. The valence-band top and the gap of 2.85 eV are DD-RSH-CAM's by our DFT code for the crystal's own cell, whose atoms were relaxed likewise, but on a k-mesh and with its symmetry kept. That widened the gap by 0.09 eV. DD-RSH-CAM's share of exact exchange falls from 100% at short range to 14% at long range, which is the inverse of the crystal's electronic permittivity, and is half way between at 0.4 Å.", "At each structure's end our DFT code searched for a lower electronic state, with the net spin free. The atoms were held in that search, so it can miss a state that is lower only once they have moved. For the states that count it found none more than 0.03 eV lower.", "With r²SCAN+rVV10, VASP also relaxed the states that are stable or nearly so in a larger supercell, of 96 atoms whose images lie 15.1 Å apart, and corrected them likewise. That changed their energies by −0.01 eV at 0, −0.03 eV at −1 and −0.11 eV at −2. DD-RSH-CAM wasn't run in that cell, and its energies at those charges are given the same changes. Any other charge takes the change of the nearest one that was repeated.", "As the Fermi level rises through the gap, the defect's charge goes from 0 to −1, then −2. (0/−1) lies 1.47 eV above the valence-band top and 1.38 eV below the conduction-band bottom. (−1/−2) lies 2.71 eV above the valence-band top and 0.14 eV below the conduction-band bottom. No positive state was found to be stable in the gap (though the crossing (+2/0) lies only 0.05 eV inside the valence band).", "Counting from the valence-band top, the study from r²SCAN+rVV10's energies, in HSE06's gap of 2.4 eV, has (0/−1) at 1.67 eV; (−1/−2) at 1.87 eV. That puts (0/−1) 0.71 eV and (−1/−2) 0.50 eV below HSE06's conduction-band bottom.", "At a charge of 0, it has 4 Se at 2.38 Å, where Ge had 4 Se at 2.36 Å. At a charge of −1, with one unpaired electron and 91% of the atoms' spin on one Ti, it has 4 Se at 2.46 Å, where Ge had 4 Se at 2.36 Å. At a charge of −2, it has 5 Se at 2.44 to 2.54 Å, where Ge had 4 Se at 2.36 Å, and lies 0.4 Å off the site, and one Se atom has moved 1.3 Å towards the defect's site.", "At a charge of +2 it can rearrange, but the best such structure that was found misses being stable by 0.10 eV where it comes nearest: it has 4 Se at 2.31 to 2.65 Å, where Ge had 4 Se at 2.36 Å (of which 1 Se is now 3.75 Å away), and lies 2.2 Å off the site, and 3 Se atoms have moved 0.7 to 0.9 Å off their sites, and two Se have formed a bond of 2.39 Å.", "The defect's own relaxation in DD-RSH-CAM gained 0.24 eV at +2, 0.01 eV at 0, 0.05 eV at −1 and 0.03 eV at −2.", "At a charge of −1 the defect can capture a hole from the valence-band top, which frees 1.47 eV. The atoms then move, by 2.5 amu^½ Å in mass-weighted distance, and give 0.32 eV to phonons, so the emission peaks at 1.15 eV. Of that relaxation, 0.07 eV is the correction for the cell's size, mostly for the ions' polarisation beyond it. The motion and its forces are only those within the cell. By the forces that set off that motion, the phonons' mean energy is 29 meV, and so the Huang–Rhys factor is 11. That makes the band 0.23 eV wide at half its height in the cold, and 0.32 eV at 300 K. The two states' parabolas cross 1.0 eV up, which is the classical barrier to capture without light. Any error in DD-RSH-CAM's gap passes into these energies. Stiff modes rule the phonons' mean energy, so the Huang–Rhys factor is a lower bound. This isn't the light of a transition within Ti's own d or f shells, which wasn't calculated. This hybrid's light, as it's calculated here, wasn't checked against measurement.", "Where Ti has a partly filled d or f shell, its levels are less sure, since its starting structures and spins come from semilocal functionals, and a hybrid too can misplace such a shell. That near the conduction-band bottom, and at so high a charge, (−1/−2) may not lie in the gap at all, given the error of the correction for the cell's size. The search stops at a charge of −2, though the defect may have room for more electrons. So a level may be missing where the Fermi level is high."]}, "run_times": ["HSE06 single point, with a search for lower states, in our DFT code, 2 runs (48 atoms): 215 to 235 s each on 8 vCPUs (AMD EPYC, Intel Xeon).", "HSE06 relaxation, with a search for lower states, in our DFT code, 6 runs (48 atoms): 350 to 753 s each on 8 vCPUs (AMD EPYC, Intel Xeon).", "HSE06 band edges of the host in our DFT code, 2 runs (6 atoms): 14 to 20 s each on 16 vCPUs (AMD EPYC).", "HSE06 relaxation of the host's own cell in our DFT code (6 atoms): 11 s on 8 vCPUs (AMD EPYC).", "DD-RSH-CAM single point, with a search for lower states, in our DFT code, 2 runs (48 atoms): 136 to 403 s each on 8 vCPUs (AMD EPYC).", "DD-RSH-CAM relaxation, with a search for lower states, in our DFT code, 6 runs (48 atoms): 378 to 2,639 s each on 8 vCPUs (AMD EPYC, Intel Xeon).", "DD-RSH-CAM band edges of the host in our DFT code, 2 runs (6 atoms): 26 to 28 s each on 16 vCPUs (AMD EPYC).", "DD-RSH-CAM relaxation of the host's own cell in our DFT code (6 atoms): 17 s on 8 vCPUs (AMD EPYC).", "HSE06 single point of a reference in our DFT code, 2 runs (2 atoms): 20 to 21 s each on 8 vCPUs (AMD EPYC).", "r²SCAN+rVV10 single point, with a search for lower states, in our DFT code, 4 runs (48 atoms): 47 to 231 s each on 8 vCPUs (AMD EPYC, Intel Xeon).", "r²SCAN+rVV10 single point of a reference in our DFT code, 2 runs (2 atoms): 3 to 7 s each on 8 vCPUs (AMD EPYC).", "G₀W₀ of the host in our DFT code (6 atoms): 13 s on 16 vCPUs (AMD EPYC).", "G₀W₀ of a doped supercell in our DFT code (48 atoms): 214 s on 16 vCPUs (Intel Xeon)."]}